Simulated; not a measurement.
{"formula": "CaLa2Sc", "space_group": "P4/mmm", "property": "relaxed structure and formation energy", "method": {"name": "r²SCAN", "program": "dft", "known_error": "On alloys and other crystals with few anions or none in our tests, it missed measured formation enthalpies by 0.05 eV per atom and volumes by 1.5% on average. Its competing phases and elements may have used any of our builds. Put on one zero, their energies agreed within 0.13 meV per atom in nine of ten, but about one magnetic run in fifty ended in another state."}, "notes": ["A learned potential took the relaxation's first steps, and DFT finished it. No distortion of lower symmetry was looked for, except any that an order of spins or orbitals brings, so the crystal may be unstable against one.", "The hull is built from a list of measured and predicted phases of these elements, in the same method. Most of those were relaxed by a learned potential and then loosely by DFT, which in a few left the potential's cell as it was.", "In our tests the cohesive energies of 22 transition metals missed by 0.4 eV per atom on average, and a compound carries its elements' errors in proportion.", "The states at the Fermi level are averaged over about 0.1 eV.", "The formation energy is relative to fcc Ca, double hcp La and hcp Sc (ferromagnetic in r²SCAN, unlike the real metal; the moments lower that metal by about 40 meV per Sc atom).", "Our list of phases has no other structure of this formula, so none was compared."], "caution": "Some of these results are doubtful; see the notes after them.", "values": {"formation_energy_eV_per_atom": 0.076, "energy_above_hull_meV_per_atom": 76, "cohesive_energy_eV_per_atom": 3.42, "band_gap_eV": 0.0, "states_at_fermi_level_per_eV_per_atom": 1.18, "unenhanced_sommerfeld_coefficient_mJ_per_K2_per_mol_of_atoms": 2.78, "density_g_per_cm3": 4.17, "volume_Å3_per_atom": 36.16, "magnetic_order": "ferromagnetic", "kind_of_order_is_decided_in_this_method": true, "net_moment_μB_per_formula_unit": 0.56, "dimensions_of_bonding": 3, "is_polar": false, "nearest_neighbours_Å": {"La–Sc": 3.43, "Ca–La": 3.81}, "neighbours": {"Ca": "8 La at 3.81 Å and 4 Ca at 4.06 Å", "La": "4 Sc at 3.43 Å, 5 La (1 at 3.76 and 4 at 4.06 Å) and 4 Ca at 3.81 Å", "Sc": "8 La at 3.43 Å [cube]"}, "lowest_mixture_of_other_formulas": [{"formula": "La", "share_of_atoms": 0.5}, {"formula": "Ca", "share_of_atoms": 0.25}, {"formula": "Sc", "share_of_atoms": 0.25}], "energy_above_that_mixture_meV_per_atom": 76}, "structure": {"cell": {"a": 4.059, "c": 8.777}, "sites": [["Ca", "1a", 0, 0, 0], ["La", "2h", 0.5, 0.5, 0.2858], ["Sc", "1b", 0, 0, 0.5]], "relaxed_in": "r²SCAN", "before_relaxation": {"source": "a calculated one from the Alexandria database", "space_group": "P4/mmm", "cell": {"a": 3.837, "c": 9.605}, "sites": [["Ca", "1a", 0, 0, 0], ["La", "2h", 0.5, 0.5, 0.2831], ["Sc", "1b", 0, 0, 0.5]]}}, "notes_on_the_results": {"notes": ["DFT often gives a metal weak moments that the real one lacks, so this one's may not be real."]}, "run_times": {"relaxation_and_ground_state": ["The learned potential PET-MAD, first guess at the structure, which DFT may not use (4 atoms): 13 s on 4 vCPUs (Intel Xeon).", "r²SCAN single point, 9 runs: from 5 s (4 atoms, 294 k-points, light settings) to 35 s (8 atoms, 196 k-points, spin-polarised, light settings) on 4 vCPUs, summing to 2.6 min.", "r²SCAN relaxation, 2 runs (4 atoms, spin-polarised): 57 s (294 k-points, 6 steps) and 2.3 min (256 k-points, 10 steps) on 4 vCPUs (Intel Xeon).", "r²SCAN relaxation, 2 runs (4 atoms, 1,440 k-points): 17 s (6 steps) and 57 s (spin-polarised, 5 steps) on 16 vCPUs (Intel Xeon).", "r²SCAN single point with band energies (4 atoms, 1,440 k-points, bands at 160 k-points, spin-polarised): 12 s on 16 vCPUs (AMD EPYC).", "Together these used 47 vCPU-minutes."]}}